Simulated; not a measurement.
{"formula": "RbSrNpBr6", "space_group": "P-31c", "property": "magnetic ground state among collinear orders", "method": {"name": "r²SCAN+U (U = 1 eV on Np)", "program": "dft", "known_error": "Our tests don't give its error for the magnetic order of a compound of Np or Pu, and it can choose the wrong order, or give one to a crystal that really has none."}, "notes": ["The moments are spins alone, and a site's is that within a sphere whose radius is about 0.4 of its atom's shortest bond.", "The values with spin–orbit coupling rest on a further run, with no atom moved and the spins started along c. All the others leave it out. A small change in an actinide's spin doesn't show that the coupling matters little.", "The moments on neptunium are the spins alone, without the orbital moment, which opposes the spin and is usually as large or larger. The real moments on neptunium, and their order, may be quite different, or they may vanish.", "With spin–orbit coupling a gap in r²SCAN+U is usually too narrow, so it needn't be nearer the real one than the gap without."], "caution": "Some of these results are doubtful; see the notes after them.", "structure": {"cell": {"a": 7.841, "c": 14.26}, "sites": [["Rb", "2b", 0, 0, 0], ["Sr", "2c", "1/3", "2/3", 0.25], ["Np", "2d", "2/3", "1/3", 0.25], ["Br", "12i", 0.0126, 0.3735, 0.6348]], "relaxed_in": "r²SCAN+U (U = 1 eV on Np)", "starting_structure": "a calculated one from the Alexandria database"}, "values": {"magnetic_order": "ferromagnetic", "kind_of_order_is_decided_in_this_method": false, "net_moment_μB_per_formula_unit": 4.0, "magnetisation_T": 0.12, "site_moments_μB": {"Np": 3.78}, "with_spin_orbit": {"sizes_of_spin_moments_μB": {"Np": 3.65}, "net_spin_moment_μB_per_formula_unit": 3.88}, "without_it_on_the_same_k_points": {"sizes_of_spin_moments_μB": {"Np": 3.78}, "net_spin_moment_μB_per_formula_unit": 4.0}}, "ground_state": {"method": "r²SCAN+U", "program": "dft", "energy_above_hull_meV_per_atom": 36}, "notes_on_the_results": {"notes": ["The magnetic order is undecided, since the lowest states are too close to rank with confidence. One of them has opposed spins and no net moment, and the values are for another. The spins lie 7.8 Å or more apart and hardly couple, so they would be paramagnetic at all but the lowest temperatures.", "This is the lowest state found from six collinear starts. With the full k-points, and relaxed only where that promised a gain, the best other state, in which the share of Np–Np pairs that are opposed is none at 7.84 Å and all at 8.45 Å, lies within 0.1 meV per Np of it.", "The electrons with a U may settle in several states, and this is the lowest that a search found in this cell."]}}